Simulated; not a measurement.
{"film": "amorphous In–Ga–Zn oxide (In:Ga:Zn = 1:1:4)", "defect": "an oxygen vacancy", "method": "Plane-wave PAW DFT in VASP 6.6.1, with the potentials In_d, Ga_d_GW, Zn, O and H, at 450 eV, in a periodic amorphous cell of about 72 metal atoms, made self-consistent at the one k-point (¼, ¼, ¼). Each run begins with a rough one in PBEsol, which in a charged cell gives a BRMIX warning, as it starts from neutral atoms. Every run is a single point at a structure that r²SCAN relaxed in our DFT code, in a cell that a learned potential had quenched. A defect's structure is a minimum from a search about one site. It needn't be the lowest there, nor its charge the stable one. The cell has one defect for about 100 O, and a uniform background cancels any charge. Its O are matched to the perfect film's by the least movement, which also names any vacant site, and a distance from the defect is from the nearest of that site and its H. r²SCAN and LAK are meta-GGAs, and HSE06 is a screened hybrid. A shift is a core electron's binding energy, as XPS sees it, less its element's mean in the perfect cell. An initial-state shift has no hole, and is that of the depth of r²SCAN's 1s level, for the metals too. A shift with the hole comes from the cost in total energy of taking an electron from one atom's O 1s, In 3d, Ga 2p or Zn 2p shell and out of the cell, while the valence electrons relax, without spin, and the atoms and the other core electrons are held. That cost less the 1s level's depth is set against its mean over eight O, or two atoms of that metal, drawn at random from the perfect cell, and the difference is added to the initial-state shift. A defect's cell is aligned with the perfect one on the levels of the half of the atoms that lie furthest from the defect. The atoms described are any hydroxyl's O, the nearest metal to any H on metal and, where electrons are trapped, the nearby metal or pair of metals whose spheres gain most s electrons in r²SCAN. Beside an H, those must also match the metals that hold the electrons in our DFT code. If that leaves no O or no metal, the most changed one is added, which is that within 4 Å whose 1s level the defect moves most, up or down. In, Ga and Zn count as bonded to O within 2.65, 2.35 and 2.5 Å, and to H within 2.45, 2.2 and 2.25, and H to O within 1.3.", "film's_making": "The film is modelled by 6 cubic, periodic and stoichiometric cells of 156 atoms, with no surface and no hydrogen of their own. A learned potential cooled each from a melt, at 10 K/ps from 1,900 to 700 K, at no pressure. 2 more of this film's cells were dropped for beginning to crystallise. r²SCAN relaxed the cells to zero pressure, though a cube keeps a shear stress of about 1 GPa, and aged them: it put a vacancy (neutral, and +2) or a proton at each O, or a hydride beside each metal atom, relaxed, undid that and relaxed again, and kept any form that was over 0.04 eV lower with no O–O or metal–metal bond. A wider search can still find lower ones. A sputtered or ALD film isn't made so, and its structure may differ.", "known_errors": "An initial-state shift can have the wrong sign beside a defect: in our first 450 or so defects, r²SCAN's hole added 0.4 to 1.0 eV at a hydroxyl, and took 0.3 to 1.0 eV from a metal with trapped electrons, 0.2 ± 0.1 from a hydride's metal and 0.1 ± 0.2 from an O beside a vacancy. Beside a charged defect that was alone, with no free carriers, the shifts would be roughly 0.2 eV higher for each positive charge and lower for each negative one, which can be 100% of them, and that isn't added. The few drawn atoms leave the zero of the shifts with a hole unsure by about 0.04 eV, or 8% of a shift of 0.5 eV. In five defects' cells, a cutoff of 600 eV or four k-points moved r²SCAN's shifts by at most 0.01 eV, or 2% of their mean size. Between gases, such shifts were within about 5% of those of PySCF with all electrons, though each metal had only two or three gases. No larger cell was tried, and no second code has repeated a film.", "lab_check": "Against hydroxyls' measured O 1s shifts in eight crystalline hydroxides and oxyhydroxides, r²SCAN's were 14% (0.16 eV) off on average, mostly too small, which passes our bar of 25%. LAK's and HSE06's were 12% off. In amorphous InGaZnO₄, ZnGa₂O₄ and ZnAl₂O₄, seven separations of O 1s from a metal's line, less the same in that metal's own oxide, were 92% (0.23 eV) off in r²SCAN, which misses that bar, though the sources themselves scatter by 0.1 to 0.3 eV. The shifts of metal–metal bonds in GaSe and InSe had the right sign and were 33% too small, but are too few for a test. No shift at a vacancy or a hydride was checked.", "series": "XPS shifts: oxygen vacancies in amorphous In–Ga–Zn oxide (In:Ga:Zn = 1:1:4)", "cell": {"name": "cell 6, site 102", "atoms_with_no_defect": "In12 Ga12 Zn48 O84", "side_Å": 12.51, "film's_density_g/cm³": 5.7}, "charge": "0", "metals_about_the_vacant_site_in_the_perfect_film": "Zn4", "atoms_within_4_Å_of_the_defect_or_described_below,_by_their_numbers_in_this_cell,_xyz_in_Å": "the vacant site: 0.00 0.00 0.00; Zn 39: 0.02 1.62 0.11; Zn 60: -1.01 -0.60 1.17; Zn 71: 1.55 -0.88 -0.22; Zn 69: -0.77 -0.13 -1.64; O 146: -1.45 -1.90 -1.87; O 92: 3.05 0.35 -0.33; O 147: -2.77 0.37 1.38; O 113: 1.31 2.69 1.06; O 119: -2.62 0.76 -1.64; O 149: -1.76 -2.40 1.18; O 80: 0.36 2.79 -1.56; O 78: 2.11 -2.13 1.22; O 87: -0.29 -1.14 3.02; O 150: -1.71 2.76 0.30; O 129: 0.21 0.23 -3.32; O 74: 2.05 -1.94 -1.80; Ga 15: -3.10 1.56 -0.01; O 134: -0.40 1.86 3.16; Zn 67: 1.70 -1.45 2.97; Zn 48: -1.66 -3.32 -0.48; Zn 43: 0.22 -2.96 -2.38; Ga 21: 1.62 2.13 2.76; Zn 54: 1.21 1.97 -3.16", "atoms": [{"line": "O 1s of atom 80", "is": "the most changed O within 4 Å", "neighbours_(and_how_many_O_each_metal_has)": "Zn at 1.99 Å (4 O), Zn at 2.07 Å (3 O), In at 2.11 Å (5 O), In at 2.22 Å (6 O)", "from_the_defect_Å": 3.22, "in_the_perfect_film": "Zn at 2.00 Å (4 O), Zn at 2.09 Å (4 O), In at 2.11 Å (5 O), In at 2.20 Å (6 O)", "moved_from_there_Å": 0.1, "initial-state_shift_in_r²SCAN_eV": 0.35, "of_which_the_change_from_the_perfect_film_eV": 0.08, "shift_with_the_hole_eV": {"r²SCAN": 0.05, "LAK": 0.05, "HSE06": 0.06}}, {"line": "Zn 2p of atom 39", "is": "a metal with a share of the trapped electrons", "neighbours": "O at 1.93, 2.07 and 2.08 Å; nearest metal Zn at 2.59 Å", "from_the_defect_Å": 1.62, "in_the_perfect_film": "O at 1.91, 1.92, 1.99 and 2.09 Å; nearest metal In at 2.99 Å", "moved_from_there_Å": 0.33, "s_electrons_gained_in_r²SCAN": 0.04, "initial-state_shift_in_r²SCAN_eV": 1.26, "of_which_the_change_from_the_perfect_film_eV": 1.17, "shift_with_the_hole_eV": {"r²SCAN": 0.53, "LAK": 0.55, "HSE06": 0.54}}], "other_atoms_within_4_Å": {"columns": "the atom (and its neighbours), its distance from the defect in Å, its initial-state shift in r²SCAN, and the change in that from the perfect film, in eV", "rows": ["Zn 60 (3 O, was 4 O) 1.66 1.11 1.08", "Zn 71 (3 O, was 4 O) 1.80 0.85 1.01", "Zn 69 (3 O, was 4 O) 1.82 0.96 1.01", "O 146 (Zn4) 3.03 -0.46 0.05", "O 92 (GaZn2) 3.08 0.02 0.07", "O 147 (GaZn2) 3.12 0.18 0.02", "O 113 (InGaZn) 3.18 -0.06 0.06", "O 119 (Ga2Zn2, was Ga2Zn) 3.18 0.37 -0.01", "O 149 (InZn3) 3.20 -0.07 0.04", "O 78 (Zn4) 3.24 0.12 0.07", "O 87 (GaZn3) 3.24 -0.01 -0.01", "O 150 (InGaZn2) 3.26 0.23 -0.05", "O 129 (Zn4) 3.33 0.01 -0.05", "O 74 (InZn3) 3.35 -0.10 -0.02", "Ga 15 (4 O) 3.47 0.24 0.00", "O 134 (Ga2Zn2) 3.69 -0.12 -0.04", "Zn 67 (4 O) 3.71 -0.26 -0.01", "Zn 48 (4 O) 3.74 -0.54 0.01", "Zn 43 (4 O) 3.81 0.00 -0.06", "Ga 21 (5 O) 3.84 0.18 0.01", "Zn 54 (4 O) 3.91 0.19 -0.04"]}, "initial-state_shifts_in_r²SCAN_of_the_cell's_83_O": {"mean_change_from_the_perfect_film_of_the_13_within_4_Å_eV": 0.02, "greatest_eV": {"here": 0.67, "at_the_same_sites_in_the_perfect_film": 0.64}, "number_over_+0.8_eV": {"here": 0, "at_the_same_sites_in_the_perfect_film": 0}}, "mean_seconds_for_one_hole_on_16_vCPUs,_with_the_last_two_starting_from_r²SCAN's_orbitals": {"the start in PBEsol": 206, "r²SCAN": 293, "LAK": 364, "HSE06": 2264}, "run_times": ["r²SCAN ground state, with core levels and field gradients, in VASP, 2 runs (155 to 156 atoms): 563 to 728 s each on 16 vCPUs (Intel Xeon).", "single points with a core hole in r²SCAN, then LAK, then HSE06, in VASP, 2 runs (155 atoms): 3,066 to 3,191 s each on 16 vCPUs (AMD EPYC).", "LAK ground state, with core levels and field gradients, in VASP (155 atoms): 824 s on 16 vCPUs (AMD EPYC).", "HSE06 ground state, with core levels and field gradients, in VASP (155 atoms): 2,022 s on 16 vCPUs (Intel Xeon)."]}